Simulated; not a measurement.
{"formula": "Ru2MnAl", "space_group": "P4/mmm", "property": "relaxed structure and formation energy", "method": {"name": "r²SCAN", "program": "dft", "known_error": "On magnetic metals in our tests, it missed measured formation enthalpies by 0.08 eV per atom and volumes by 2% on average. Its competing phases and elements may have used any of our builds. Put on one zero, their energies agreed within 0.13 meV per atom in nine of ten, but about one magnetic run in fifty ended in another state."}, "notes": ["A learned potential took the relaxation's first steps, and DFT finished it. No distortion of lower symmetry was looked for, except any that an order of spins or orbitals brings, so the crystal may be unstable against one.", "The hull is built from a list of measured and predicted phases of these elements, in the same method. Most of those were relaxed by a learned potential and then loosely by DFT, which in a few left the potential's cell as it was.", "In our tests the cohesive energies of 22 transition metals missed by 0.4 eV per atom on average, and a compound carries its elements' errors in proportion.", "The states at the Fermi level are averaged over about 0.1 eV.", "The formation energy is relative to hcp Ru, antiferromagnetic δ-Mn (lower in r²SCAN than its usual form) and fcc Al.", "r²SCAN can give a metal moments that are too large, or that the real one lacks, and can choose the wrong order."], "structure": {"cell": {"a": 4.222, "c": 2.973}, "sites": [["Ru", "2e", 0, 0.5, 0.5], ["Mn", "1a", 0, 0, 0], ["Al", "1c", 0.5, 0.5, 0]], "relaxed_in": "r²SCAN", "before_relaxation": {"source": "a calculated one from the Open Quantum Materials Database", "space_group": "P4/mmm", "cell": {"a": 4.217, "c": 3.004}, "sites": [["Ru", "2e", 0, 0.5, 0.5], ["Mn", "1a", 0, 0, 0], ["Al", "1c", 0.5, 0.5, 0]]}}, "values": {"formation_energy_eV_per_atom": -0.462, "energy_above_hull_meV_per_atom": 24, "cohesive_energy_eV_per_atom": 5.32, "band_gap_eV": 0.0, "states_at_fermi_level_per_eV_per_atom": 0.6, "unenhanced_sommerfeld_coefficient_mJ_per_K2_per_mol_of_atoms": 1.42, "density_g_per_cm3": 8.9, "volume_Å3_per_atom": 13.25, "magnetic_order": "antiferromagnetic", "kind_of_order_is_decided_in_this_method": true, "net_moment_μB_per_formula_unit": 0.0, "dimensions_of_bonding": 3, "is_polar": false, "nearest_neighbours_Å": {"Ru–Al": 2.58, "Ru–Mn": 2.58}, "neighbours": {"Ru": "4 Mn at 2.58 Å, 4 Al at 2.58 Å and 6 Ru (2 at 2.97 and 4 at 2.99 Å)", "Mn": "8 Ru at 2.58 Å, 2 Mn at 2.97 Å and 4 Al at 2.99 Å", "Al": "8 Ru at 2.58 Å, 2 Al at 2.97 Å and 4 Mn at 2.99 Å"}, "lowest_mixture_of_other_formulas": [{"formula": "MnRu4Al3", "space_group": "P4/mmm", "share_of_atoms": 0.667, "formation_energy_eV_per_atom": -0.609, "structure_is_by_analogy": true}, {"formula": "MnRu", "space_group": "Pm-3m", "share_of_atoms": 0.333, "formation_energy_eV_per_atom": -0.122, "structure_is_by_analogy": true}], "energy_above_that_mixture_meV_per_atom": -16}, "notes_on_the_results": {"notes": ["The crystal lies 24 meV per atom above another structure of this formula, one from the Materials Project in space group Fm-3m. That structure has a formation energy of −0.486 eV per atom and 13.1 Å³ per atom, and is listed with 4 atoms in its primitive cell. On its own mesh of k-points, that structure's gap is zero in r²SCAN."]}, "run_times": {"relaxation_and_ground_state": ["The learned potential PET-OMat, first guess at the structure, which DFT may not use (4 atoms): 8 s on 4 vCPUs (AMD EPYC).", "r²SCAN single point, 11 runs (spin-polarised): from 6 s (4 atoms, 160 k-points) to 23 s (16 atoms, 200 k-points, light settings) on 4 vCPUs, summing to 1.9 min.", "r²SCAN single point, 2 runs (spin-polarised): 12 s (16 atoms, 256 k-points, light settings) and 12 s (8 atoms, 2,048 k-points) on 16 vCPUs (Intel Xeon).", "r²SCAN relaxation (4 atoms, 686 k-points, spin-polarised, 6 steps): 18 s on 4 vCPUs (Intel Xeon).", "r²SCAN relaxation, 4 runs (spin-polarised): from 10 s (4 atoms, 3,872 k-points, 5 steps) to 25 s (8 atoms, 7×7×7 k-mesh, 4 steps) on 16 vCPUs, summing to 65 s.", "r²SCAN single point with band energies (8 atoms, 2,048 k-points, bands at 197 k-points, spin-polarised): 13 s on 16 vCPUs (AMD EPYC).", "Together these used 36 vCPU-minutes."]}}